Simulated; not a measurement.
{"formula": "Dy2Co(SO4)2(TeO3)2", "space_group": "P-1", "property": "surface energy and band edges", "of": {"face": "(0 1 0)", "termination": "O, with O at 0.23 Å and OTe at 1.18 Å beneath it as cut"}, "method": {"name": "r²SCAN+U (U = 2.3 eV on Co) on a slab, with HSE06 for the band edges that are marked so", "program": "our DFT code", "known_error": "Magnets with a gap are untested, and on ten faces of other crystals ionisation energies were on average 0.8 eV too low in r²SCAN and 0.4 eV off in HSE06, and up to 1.7 and 1.1 too low. No slab in those tests had a U."}, "notes": ["The slab was started in the crystal's magnetic order, and no other was tried at the face.", "The moments are sizes, for each element's outermost atoms, however deep those lie. Each is within a sphere whose radius is about 0.4 of its atom's shortest bond, so a change in that bond at the face changes the value by that alone.", "The cut breaks 4.9 Dy–O (2.31 Å) bonds per nm², for the two new faces together.", "In the slab's middle, the orbitals that have a U started from the crystal's own filling. Near its faces they went on from a thinner slab's, which had started from that too. The free atoms were slightly shaken. The outer ions' other fillings weren't searched, and one may lie lower.", "The band edges leave out the 4f levels of Dy, which may really lie in the gap and set the ionisation energy or the affinity.", "The slab is bare and stoichiometric. A learned potential (PET-OMat) chose its cut and starting positions, from which r²SCAN+U relaxed it, with its middle held. A reconstruction may have been missed.", "The values leave out spin–orbit coupling.", "The remaining notes are on the crystal's structure and ground state.", "Dy is calculated as trivalent, with its 4f electrons held in the core, so their moment and levels are left out. Its PAW file is pslibrary's, regenerated with an added f projector that was set by agreement with VASP.", "VASP's runs for spin–orbit coupling didn't start from the ground state's filling of the orbitals, and with a U they may have ended in others.", "In our tests on oxides, the gap in r²SCAN with a U missed measured ones by 0.5 eV on average, and was about as often too wide as too narrow.", "The ground state's values with spin–orbit coupling are our DFT code's without it, plus the changes that VASP finds in r²SCAN+U, since our DFT code can't add it with our PAW files that hold 4f electrons in the core.", "r²SCAN+U can choose the wrong magnetic order, or give one to a crystal that really has none."], "caution": "Some of these results are doubtful; see the notes after them.", "structure": {"cell": {"a": 5.258, "b": 7.797, "c": 8.08, "alpha": 64.59, "beta": 72.83, "gamma": 85.89}, "sites": [["Dy", "2i", 0.0795, 0.2512, 0.5183], ["Co", "1a", 0, 0, 0], ["Te", "2i", 0.4845, 0.7262, 0.1619], ["S", "2i", 0.2338, 0.7546, 0.7485], ["O", "2i", 0.0941, 0.5936, 0.7549], ["O", "2i", 0.1305, 0.7746, 0.929], ["O", "2i", 0.1787, 0.9251, 0.5858], ["O", "2i", 0.2494, 0.5603, 0.3967], ["O", "2i", 0.2521, 0.9221, 0.1699], ["O", "2i", 0.2759, 0.1945, 0.7484], ["O", "2i", 0.4777, 0.2703, 0.2874]], "relaxed_in": "r²SCAN+U (U = 2.3 eV on Co)", "starting_structure": "a calculated one from the Materials Project", "slab": {"atoms": 63, "thickness_A": 21.1, "surface_cell": {"a": 5.26, "b": 8.08, "gamma": 107.2}}}, "values": {"surface_energy_J_per_m2": 0.37, "ionisation_energy_eV": 6.99, "electron_affinity_eV": 3.33, "ionisation_energy_hse06_eV": 7.5, "electron_affinity_hse06_eV": 2.76, "gap_at_face_eV": 3.67, "tensile_surface_stress_averaged_over_directions_N_per_m": 0.4, "outer_atoms_move_out_from_slab_middle_A": {"O": -0.13}, "moment_within_spheres_of_topmost_atoms_μB": {"Co": 2.61}, "their_moment_within_spheres_in_the_crystal_μB": {"Co": 2.61}}, "ground_state": {"method": "r²SCAN+U", "program": "our DFT code", "energy_above_hull_meV_per_atom": 0, "magnetic_order_without_4f_moments": "ferromagnetic", "kind_of_order_is_decided_in_this_method": false}, "notes_on_the_results": {"notes": ["In HSE06 the crystal and the slab may have their open shells in different states, so its band edges are less sure.", "The remaining notes are on the crystal's structure and ground state.", "The magnetic order is undecided, since the lowest states are too close to rank with confidence."]}, "run_times": {"this_property": ["The learned potential PET-OMat, first guess at the structure, which DFT may not use (21 atoms): 10 s on 4 vCPUs (AMD EPYC).", "The learned potential PET-OMat, screening and relaxations of candidate slabs, 3 runs (at most 96 atoms): from 2.5 min (1 face) to 11 min (14 faces) on 16 vCPUs (AMD EPYC), summing to 18 min.", "Our DFT code, r²SCAN+U relaxation in a fixed cell, 11 runs (spin-polarised): from 60 s (21 atoms, 48 k-points, 7 steps) to 11 min (126 atoms, 6 k-points, cell with vacuum, 8 steps) on 16 vCPUs (Intel Xeon), summing to 40 min.", "Our DFT code, r²SCAN+U single point, 14 runs (spin-polarised): from 10 s (21 atoms, 48 k-points) to 4.0 min (126 atoms, 6 k-points, cell with vacuum) on 16 vCPUs, summing to 16 min.", "Our DFT code, r²SCAN+U single point with band energies, 5 runs (spin-polarised): from 10 s (21 atoms, 24 k-points, bands at 1 k-point) to 11 min (126 atoms, 6 k-points, bands at 17 k-points, cell with vacuum) on 16 vCPUs (Intel Xeon), summing to 19 min.", "Our DFT code, HSE06 single point with band energies (21 atoms, 24 k-points, bands at 5 k-points, spin-polarised): 11 min on 16 vCPUs (Intel Xeon).", "Our DFT code, HSE06 single point, 2 runs (42 atoms, 6 k-points, spin-polarised, cell with vacuum): 64 to 67 min each on 16 vCPUs (Intel Xeon).", "Our DFT code, HSE06 single point, unfinished (84 atoms, 4 k-points, spin-polarised, cell with vacuum): 5.0 h on 32 vCPUs (Intel Xeon).", "Together these used 223 vCPU-hours.", "These runs were for 4 cuts of its faces together."]}}